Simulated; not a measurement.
{"formula": "C30H38S12", "space_group": "P-1", "property": "spin–orbit splittings at the band edges", "method": {"name": "r²SCAN with spin–orbit coupling", "program": "dft", "known_error": "In our tests on 11 semiconductors with no atom heavier than tellurium, r²SCAN's split-off energies were typically 5% under the measured ones (in Carrier and Wei, arXiv:cond-mat/0403409), while its gaps are usually too narrow, and its spin splittings have had only one test against measurement (Sakano et al., arXiv:1205.3005)."}, "notes": ["The bands, and so the gap, were made self-consistent with spin–orbit coupling, with no atom moved.", "The crystal has an inversion, which with time reversal keeps every level twofold, so no band's spins are split.", "Coordinates of k are in the reciprocal axes of the conventional cell."], "caution": "The crystal's structure or ground state is in some doubt; see the notes after the results.", "values": {"r²SCAN_gap_without_the_coupling_eV": 1.6, "r²SCAN_gap_with_the_coupling_eV": 1.6, "valence_top_at": "near k = (0.04, −0.08, 0)", "conduction_bottom_at": "near k = (0.19, 0.15, 0.52)", "valence_spin_splitting_meV": 0, "valence_spin_splitting_coefficient_α_eV_Å": 0, "conduction_spin_splitting_meV": 0, "conduction_spin_splitting_coefficient_α_eV_Å": 0}, "structure": {"cell": {"a": 5.315, "b": 8.787, "c": 18.527, "alpha": 77.66, "beta": 84.94, "gamma": 84.6}, "sites": [["C", "2i", 0.0404, 0.3925, 0.1068], ["C", "2i", 0.076, 0.083, 0.303], ["C", "2i", -0.0193, 0.1998, 0.7359], ["C", "2i", 0.098, 0.2683, 0.0604], ["C", "2i", 0.0696, 0.6515, 0.4669], ["C", "2i", 0.1411, 0.2296, 0.272], ["C", "2i", 0.1414, 0.3697, 0.4831], ["C", "2i", 0.1143, 0.1224, 0.805], ["C", "2i", 0.14, 0.7709, 0.9695], ["C", "2i", 0.2096, 0.5204, 0.4498], ["C", "2i", 0.2692, 0.4319, 0.141], ["C", "2i", 0.2541, 0.7324, 0.6387], ["C", "2i", 0.2803, 0.2333, 0.8284], ["C", "2i", 0.4384, 0.151, 0.8921], ["C", "2i", 0.4549, 0.6703, 0.6019], ["H", "2i", -0.0257, 0.0817, 0.8503], ["H", "2i", 0.1324, 0.6932, 0.2569], ["H", "2i", 0.0403, 0.4997, 0.9278], ["H", "2i", 0.1252, 0.7677, 0.4417], ["H", "2i", 0.0982, 0.8558, 1.0051], ["H", "2i", 0.1055, 0.6445, 0.849], ["H", "2i", 0.1876, 0.1631, 0.0943], ["H", "2i", 0.226, 0.5341, 0.166], ["H", "2i", 0.1164, 0.2326, 0.6883], ["H", "2i", 0.238, 0.3086, 0.0148], ["H", "2i", 0.1614, 0.3317, 0.844], ["H", "2i", 0.2357, 0.6664, 1.0022], ["H", "2i", 0.2317, 0.019, 0.7945], ["H", "2i", 0.2746, 0.8198, 0.9244], ["H", "2i", 0.3191, 0.1049, 0.9416], ["H", "2i", 0.4284, 0.4575, 0.0997], ["H", "2i", 0.4044, 0.2851, 0.7809], ["H", "2i", 0.4369, 0.7705, 0.093], ["H", "2i", 0.4442, 0.9473, 0.1236], ["S", "2i", 0.0352, 0.6163, 0.696], ["S", "2i", 0.2549, 0.9149, 0.2888], ["S", "2i", 0.1804, 0.9342, 0.6298], ["S", "2i", 0.3414, 0.2137, 0.4616], ["S", "2i", 0.4037, 0.2712, 0.2101], ["S", "2i", 0.4785, 0.5322, 0.3879]], "relaxed_in": "r²SCAN+rVV10", "starting_structure": "a measured one from the Crystallography Open Database"}, "ground_state": {"method": "r²SCAN+rVV10", "program": "dft", "energy_above_hull_meV_per_atom": 130, "magnetic_order": "none"}, "notes_on_the_results": {"notes": ["Without the coupling, neither edge is a threefold level that lies clear of the other bands, so no split-off energy is given.", "The remaining notes are on the crystal's structure and ground state.", "Its volume ends 7% smaller than in the measured structure from which it began. The calculation leaves out thermal and zero-point expansion.", "In our tests on crystals of molecules, so narrow a gap in r²SCAN+rVV10 was typically 25 to 40% narrower than HSE06's, which may itself be too narrow."]}, "run_times": {"this_property": ["r²SCAN single point, 2 runs (80 atoms): 17 s (12 k-points) and 22 s (48 k-points) on 16 vCPUs.", "r²SCAN single point with band energies, 2 runs (80 atoms, 12 k-points): 25 s (bands at 63 k-points) and 34 s (bands at 24 k-points) on 16 vCPUs.", "r²SCAN+SOC single point with band energies (80 atoms, 12 k-points, with a search for the band edges over many further k-points): 33 s on 16 vCPUs (AMD EPYC).", "Together these used 35 vCPU-minutes."]}}